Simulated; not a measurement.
{"material": "Hf0.5Zr0.5O2 with Sr on 3.12% of the cation sites, compensating vacancies on 1.56% of the O sites and uncompensated vacancies on 1.56% of the O sites, stress-free", "series": ["Hf0.5Zr0.5O2 with 1 Sr on cation sites, 1 anion vacancy and n uncompensated anion vacancies, in a cell of 32 formula units, stress-free: the number n changes", "Hf0.5Zr0.5O2 with 1 X on cation sites, 1 anion vacancy and 1 uncompensated anion vacancy, in a cell of 32 formula units, stress-free: the element X changes", "Fluorite oxides with 1 Sr on cation sites, 1 anion vacancy and 1 uncompensated anion vacancy, in a cell of 32 formula units, stress-free: the host changes"], "method": "Plane-wave PAW DFT in our DFT code, with static nuclei, in a neutral periodic cell of 32 formula units, Zr16Hf15SrO62. Structures were searched with the learned potential PET-MAD, which also proposed the steps, and relaxed on r²SCAN+rVV10's forces at the k-point (¼, ¼, ¼). Values in r²SCAN, PBEsol and LDA are each relaxed again in that functional, on its own lattice, and HSE06's are single points on the r²SCAN+rVV10 structures. Energies, gaps and charges are taken on four k-points that include Γ, after a search for lower electronic states, which also tries spin in the main method, and in the others if the gap is narrow. A gap is between the last filled and the first empty level there, a defect's included. The smooth cutoff is centred at 570 eV, or 510 eV in HSE06. The cell's edges are free and its angles held, but for the monoclinic phase's own. The polar phase's long axis is a, its polar and spacer layers alternate along b, and its polar axis is c. Space groups are those of the pure oxides. Each phase was tested for a plateau by relaxing its atoms further, towards 0.001 eV/Å, and then its cell if they moved, and any fall of over 0.5 meV per formula unit was kept. The cations are in one fixed quasi-random arrangement. Coordinations are Hoppe's effective ones, with their weighted bond lengths. PET-MAD tried each compensating vacancy or guest anion on each site in turn, separately in each stress-free phase. Uncompensated vacancies were put in one at a time, and r²SCAN+rVV10 tried each on every distinct site of each stress-free phase. The search for the tetragonal phase leans against forms in which Hf and Zr lose their eighth bond, and of two searches for a sevenfold phase, one that keeps it whole is preferred to one that half collapses. Two cells' levels are lined up by the mean electrostatic potential at their O atoms. There is no vibrational, surface or interface energy.", "known_errors": ["The checks against measurements give mean differences, for r²SCAN+rVV10 unless another method is named. Our marks were set beforehand. A value's is in brackets, and changes between compositions or stresses have to be within 50% of their size, with 80% going the right way.", "The polar phase's lattice constants, against measured ones of HfO2 with Ce, Y or Zr and of ZrO2: 0.6% off on 16 values (mark 1%). This met our marks.", "The HSE06 gap, against a film of Hf0.5Zr0.5O2: 6% too high on 1 value (mark 10%). This met our marks.", "The tetragonal phase's energy over the monoclinic's at 0 K, against the heats of that change in hot HfO2 and ZrO2: 28% too high on 2 values (mark 30%); the change is 98% off. This missed our marks.", "Whether the dopants with which one lab found a high remanent polarisation (Y, La, Sr, Ba, Nd, Sm and Er) favour polar over monoclinic HfO2, at 6.25%, more than those with a low one (Al, Ga, In, Mg, Co and Ni): 42 of 42 pairs go the right way. This met our marks. The order within either group wasn't tested.", "Which way HfO2's phases move with more Y, Sr, Ba, Mg or Ce, against experiment: 5 of 6 go the right way. This met our marks. The wrong one is Mg's.", "Other dopants weren't checked, nor the effects of vacancies or strain.", "VASP's r²SCAN+rVV10 differs by 6% on 23 energies (of 36 meV per formula unit on average).", "In undoped crystals, on 33 energies (of 47 meV per formula unit on average), the differences from the RPA are 6% for r²SCAN+rVV10, 33% for r²SCAN, 13% for PBEsol, 35% for LDA and 50% for HSE06.", "A doped cell's stress-free phases are searched twice, the second time harder. So a lower form may remain.", "Another quasi-random arrangement of the dopants changed 84 energies between phases by 24% on average, and 28 meV per formula unit at most."], "doubts": ["Some of these results are doubtful; see the notes after them."], "energy_over_the_polar_phase_meV_per_formula_unit": {"monoclinic (P2₁/c)": {"r²SCAN+rVV10": -22.3, "r²SCAN": -37.4, "PBEsol": -37.8, "LDA": -25.1, "HSE06": -46.9, "methods_agree_on_the_sign": "yes"}, "antipolar orthorhombic (Pbca)": {"r²SCAN+rVV10": -19.3, "r²SCAN": -17.0, "PBEsol": -16.5, "LDA": -15.6, "HSE06": -14.7, "methods_agree_on_the_sign": "yes"}, "tetragonal (P4₂/nmc)": {"r²SCAN+rVV10": 21.6, "r²SCAN": 24.2, "PBEsol": 19.0, "LDA": 11.0, "HSE06": 22.2, "methods_agree_on_the_sign": "yes"}}, "lowest_of_these": {"r²SCAN+rVV10": "monoclinic", "r²SCAN": "monoclinic", "PBEsol": "monoclinic", "LDA": "monoclinic", "HSE06": "monoclinic"}, "changes": {"from": "Hf0.5Zr0.5O2 with Sr on 3.12% of the cation sites and compensating vacancies on 1.56% of the O sites, stress-free", "the monoclinic (P2₁/c) phase's energy over the polar phase's, in meV per formula unit": {"r²SCAN+rVV10": 2.9, "r²SCAN": 4.3, "PBEsol": 4.4, "LDA": 4.6, "HSE06": 5.5, "methods_agree_on_the_sign": "yes"}, "the antipolar orthorhombic (Pbca) phase's energy over the polar phase's, in meV per formula unit": {"r²SCAN+rVV10": -3.2, "r²SCAN": -3.6, "PBEsol": -3.4, "LDA": -1.2, "HSE06": -3.8, "methods_agree_on_the_sign": "too close to tell"}, "the tetragonal (P4₂/nmc) phase's energy over the polar phase's, in meV per formula unit": {"r²SCAN+rVV10": -15.0, "r²SCAN": -10.4, "PBEsol": -11.8, "LDA": -13.7, "HSE06": -12.9, "methods_agree_on_the_sign": "yes", "note": "In the other case the tetragonal cell has lost many of its eighth bonds."}, "the polar phase's gap, in eV": {"r²SCAN+rVV10": -2.38, "r²SCAN": -2.42, "PBEsol": -2.26, "LDA": -2.3, "HSE06": -2.86, "methods_agree_on_the_sign": "yes"}, "the polar phase's last filled and first empty levels, in eV": {"HSE06": [3.12, 0.27]}}, "phases": {"polar orthorhombic (Pca2₁)": {"search": "The last vacancy had 63 distinct sites, and r²SCAN+rVV10 refined 6.", "r²SCAN+rVV10": {"a_b_c_A": [5.243, 5.052, 5.09], "volume_per_cation_site_A3": 33.71, "by_element": {"Sr": {"coordination": 6.5, "bond_A": 2.435, "bader_charge_e": 1.59}, "Hf": {"coordination": 6.7, "bond_A": 2.127, "bader_charge_e": 2.73}, "Zr": {"coordination": 6.4, "bond_A": 2.142, "bader_charge_e": 2.61}, "O": {"coordination": 3.4, "bond_A": 2.137, "bader_charge_e": -1.36}}, "mean_anion_shifts_from_fluorite_A": {"tetragonal_along_a": 0.336, "polar_along_c": 0.271, "antipolar_along_c": 0.258}, "rms_shift_from_the_pure_phase_A": 0.14}, "r²SCAN": {"a_b_c_A": [5.259, 5.064, 5.104]}, "PBEsol": {"a_b_c_A": [5.233, 5.047, 5.083]}, "LDA": {"a_b_c_A": [5.186, 5.009, 5.041]}, "gap_eV": {"r²SCAN+rVV10": 1.67, "r²SCAN": 1.67, "PBEsol": 1.33, "LDA": 1.26, "HSE06": 2.3}, "lowest_sites_found": [{"what": "anion vacancy", "bonded_sites": ["Zr", "Zr", "Zr", "Zr"], "nearest_dopant_A": 4.0, "nearest_vacancy_A": 2.8}, {"what": "anion vacancy", "bonded_sites": ["Hf", "Sr", "Zr"], "nearest_dopant_A": 2.0, "nearest_vacancy_A": 2.8}]}, "monoclinic (P2₁/c)": {"search": "The last vacancy had 63 distinct sites, and r²SCAN+rVV10 refined 6.", "r²SCAN+rVV10": {"a_b_c_A": [5.274, 5.113, 5.219], "angles_deg": [90.0, 90.0, 98.9], "volume_per_cation_site_A3": 34.75, "by_element": {"Sr": {"coordination": 5.2, "bond_A": 2.451, "bader_charge_e": 1.53}, "Hf": {"coordination": 6.6, "bond_A": 2.124, "bader_charge_e": 2.68}, "Zr": {"coordination": 6.5, "bond_A": 2.138, "bader_charge_e": 2.64}, "O": {"coordination": 3.4, "bond_A": 2.133, "bader_charge_e": -1.35}}}, "r²SCAN": {"a_b_c_A": [5.311, 5.138, 5.216], "angles_deg": [90.0, 90.0, 99.2]}, "PBEsol": {"a_b_c_A": [5.282, 5.116, 5.206], "angles_deg": [90.0, 90.0, 99.3]}, "LDA": {"a_b_c_A": [5.225, 5.069, 5.173], "angles_deg": [90.0, 90.0, 99.2]}, "gap_eV": {"r²SCAN+rVV10": 1.28, "r²SCAN": 1.33, "PBEsol": 0.97, "LDA": 0.85, "HSE06": 1.91}, "last_filled_and_first_empty_levels'_shifts_from_the_polar_phase_eV": {"HSE06": [0.33, -0.06]}, "lowest_sites_found": [{"what": "anion vacancy", "bonded_sites": ["Hf", "Sr", "Zr", "Zr"], "nearest_dopant_A": 2.2, "nearest_vacancy_A": 3.0}, {"what": "anion vacancy", "bonded_sites": ["Hf", "Sr", "Zr"], "nearest_dopant_A": 2.1, "nearest_vacancy_A": 3.0}]}, "antipolar orthorhombic (Pbca)": {"search": "The last vacancy had 63 distinct sites, and r²SCAN+rVV10 refined 6.", "r²SCAN+rVV10": {"a_b_c_A": [5.254, 5.019, 5.092], "volume_per_cation_site_A3": 33.57, "by_element": {"Sr": {"coordination": 6.5, "bond_A": 2.476, "bader_charge_e": 1.6}, "Hf": {"coordination": 6.6, "bond_A": 2.125, "bader_charge_e": 2.72}, "Zr": {"coordination": 6.5, "bond_A": 2.144, "bader_charge_e": 2.62}, "O": {"coordination": 3.3, "bond_A": 2.135, "bader_charge_e": -1.36}}}, "r²SCAN": {"a_b_c_A": [5.263, 5.034, 5.108]}, "PBEsol": {"a_b_c_A": [5.245, 5.014, 5.086]}, "LDA": {"a_b_c_A": [5.204, 4.975, 5.043]}, "gap_eV": {"r²SCAN+rVV10": 1.61, "r²SCAN": 1.59, "PBEsol": 1.26, "LDA": 1.2, "HSE06": 2.26}, "last_filled_and_first_empty_levels'_shifts_from_the_polar_phase_eV": {"HSE06": [0.08, 0.04]}, "lowest_sites_found": [{"what": "anion vacancy", "bonded_sites": ["Hf", "Zr", "Zr", "Zr"], "nearest_dopant_A": 4.0, "nearest_vacancy_A": 2.9}, {"what": "anion vacancy", "bonded_sites": ["Hf", "Hf", "Sr"], "nearest_dopant_A": 2.0, "nearest_vacancy_A": 2.9}]}, "tetragonal (P4₂/nmc)": {"search": "The last vacancy had 63 distinct sites, and r²SCAN+rVV10 refined 6.", "r²SCAN+rVV10": {"a_b_c_A": [5.16, 5.093, 5.097], "volume_per_cation_site_A3": 33.49, "by_element": {"Sr": {"coordination": 7.7, "bond_A": 2.52, "bader_charge_e": 1.6}, "Hf": {"coordination": 6.6, "bond_A": 2.131, "bader_charge_e": 2.73}, "Zr": {"coordination": 6.6, "bond_A": 2.153, "bader_charge_e": 2.62}, "O": {"coordination": 3.4, "bond_A": 2.146, "bader_charge_e": -1.36}}, "rms_shift_from_the_pure_phase_A": 0.33, "share_of_Hf_and_Zr_with_eight_bonds_of_those_that_vacancies_allow": 0.39}, "r²SCAN": {"a_b_c_A": [5.182, 5.105, 5.108]}, "PBEsol": {"a_b_c_A": [5.15, 5.087, 5.09]}, "LDA": {"a_b_c_A": [5.093, 5.045, 5.051]}, "gap_eV": {"r²SCAN+rVV10": 1.56, "r²SCAN": 1.58, "PBEsol": 1.24, "LDA": 1.07, "HSE06": 2.21}, "last_filled_and_first_empty_levels'_shifts_from_the_polar_phase_eV": {"HSE06": [0.19, 0.09]}, "lowest_sites_found": [{"what": "anion vacancy", "bonded_sites": ["Zr", "Zr", "Zr", "Zr"], "nearest_dopant_A": 4.2, "nearest_vacancy_A": 3.3}, {"what": "anion vacancy", "bonded_sites": ["Hf", "Hf", "Sr", "Zr"], "nearest_dopant_A": 2.1, "nearest_vacancy_A": 3.3}]}, "non-polar orthorhombic (Pbcn)": {"not_found": "The Pbcn phase wasn't found with fewer vacancies, so there was no cell to put these in."}}, "r²SCAN+rVV10_structure_of_the_polar_phase": {"cell_A": [[10.487, 0.0, 0.0], [0.0, 10.104, 0.0], [0.0, 0.0, 10.18]], "fractional_positions": {"Sr": "0.9980 0.9881 0.0009", "Hf": "0.0183 0.0120 0.4939; 0.9852 0.2406 0.7490; 0.0171 0.5053 0.5013; 0.9840 0.7394 0.2573; 0.2672 0.2431 0.4983; 0.2707 0.7440 0.4995; 0.4826 0.2433 0.2493; 0.4834 0.2406 0.7488; 0.5123 0.5045 0.0014; 0.5178 0.5091 0.5014; 0.4831 0.7404 0.2514; 0.7366 0.0128 0.7460; 0.7643 0.2449 0.9999; 0.7683 0.2417 0.4987; 0.7480 0.7401 0.0150", "Zr": "0.9859 0.2434 0.2462; 0.0126 0.5156 0.9982; 0.0044 0.7397 0.7425; 0.2344 0.0103 0.2516; 0.2311 0.0095 0.7428; 0.2601 0.2381 0.9974; 0.2336 0.5084 0.2481; 0.2354 0.5033 0.7529; 0.2697 0.7416 0.9997; 0.5160 0.0114 0.9994; 0.5174 0.0107 0.4978; 0.4862 0.7425 0.7482; 0.7363 0.0149 0.2462; 0.7352 0.5071 0.2559; 0.7368 0.5063 0.7526; 0.7681 0.7473 0.5082", "O": "0.1355 0.1460 0.1278; 0.1191 0.1490 0.3748; 0.1337 0.1459 0.6195; 0.1227 0.1494 0.8668; 0.0666 0.4146 0.1805; 0.1841 0.4114 0.4301; 0.0696 0.4062 0.6739; 0.1824 0.4153 0.9339; 0.1299 0.6507 0.1191; 0.1176 0.6455 0.3783; 0.1412 0.6452 0.6300; 0.0763 0.9032 0.2074; 0.1901 0.9151 0.4393; 0.0650 0.9154 0.6697; 0.1591 0.8607 0.8899; 0.3855 0.1071 0.1238; 0.3693 0.1098 0.3751; 0.3851 0.1062 0.6239; 0.3645 0.1012 0.8747; 0.3173 0.3412 0.1806; 0.4343 0.3433 0.4297; 0.3181 0.3364 0.6786; 0.4316 0.3407 0.9259; 0.3836 0.6040 0.1260; 0.3673 0.6081 0.3748; 0.3880 0.6065 0.6240; 0.3634 0.6079 0.8749; 0.3238 0.8442 0.1733; 0.4349 0.8433 0.4240; 0.3236 0.8429 0.6728; 0.4355 0.8438 0.9258; 0.6295 0.1480 0.1236; 0.6187 0.1467 0.3727; 0.6342 0.1478 0.6236; 0.6129 0.1444 0.8743; 0.5662 0.4089 0.1782; 0.6823 0.4092 0.4322; 0.5695 0.4107 0.6833; 0.6835 0.4163 0.9320; 0.6274 0.6413 0.1322; 0.6148 0.6468 0.3804; 0.6389 0.6420 0.6306; 0.6141 0.6448 0.8813; 0.5775 0.9020 0.1719; 0.6866 0.9114 0.4275; 0.5730 0.9088 0.6762; 0.7016 0.9130 0.9281; 0.8713 0.1213 0.1294; 0.8693 0.1071 0.3749; 0.8853 0.1078 0.6213; 0.8562 0.1235 0.8655; 0.8178 0.3492 0.1745; 0.9316 0.3442 0.4260; 0.8176 0.3439 0.6727; 0.9258 0.3568 0.9161; 0.8760 0.6092 0.1322; 0.8660 0.6082 0.3836; 0.8913 0.6045 0.6341; 0.8826 0.6591 0.8914; 0.8325 0.8525 0.1624; 0.9337 0.8411 0.4316; 0.8255 0.8446 0.6869"}}, "notes_on_the_results": {"doubts": ["The cell that is listed as tetragonal is so only on average. It has distorted with the cell's own period, and only 39% of the Hf and Zr that could have eight bonds keep them. An undistorted tetragonal phase would lie higher."]}, "run_times": ["one phase's search with PET-MAD, and its r²SCAN+rVV10 relaxations in our DFT code, 5 runs (95 atoms): 459 to 1,059 s each on 4 vCPUs (AMD EPYC).", "one phase's search with PET-MAD, and its r²SCAN+rVV10 relaxations in our DFT code, 5 runs (95 atoms): 551 to 1,806 s each on 8 vCPUs (AMD EPYC).", "r²SCAN+rVV10 single points in our DFT code with a vacancy on each distinct site, and relaxations with steps from PET-MAD, 4 runs (94 atoms): 2,265 to 3,451 s each on 8 vCPUs (AMD EPYC, AMD EPYC 9755, Intel Xeon).", "tighter r²SCAN+rVV10 relaxations of the phases in our DFT code, 4 runs (94 atoms): 80 to 146 s each on 8 vCPUs (AMD EPYC 9755).", "r²SCAN+rVV10 single points in our DFT code, with a search for lower electronic states and Bader charges (94 atoms): 4,123 s on 8 vCPUs (AMD EPYC 9755).", "the phases, bands and saddle relaxed again in r²SCAN, in our DFT code, with steps from PET-MAD (94 atoms): 5,486 s on 8 vCPUs (AMD EPYC 9755).", "tighter r²SCAN relaxations of the phases in our DFT code (94 atoms): 329 s on 8 vCPUs (AMD EPYC 9755).", "r²SCAN single points in our DFT code, with a search for lower electronic states (94 atoms): 772 s on 8 vCPUs (AMD EPYC 9755).", "the phases, bands and saddle relaxed again in PBEsol, in our DFT code, with steps from PET-MAD (94 atoms): 1,540 s on 8 vCPUs (AMD EPYC 9755).", "tighter PBEsol relaxations of the phases in our DFT code (94 atoms): 215 s on 8 vCPUs (AMD EPYC 9755).", "PBEsol single points in our DFT code, with a search for lower electronic states (94 atoms): 222 s on 8 vCPUs (AMD EPYC 9755).", "the phases, bands and saddle relaxed again in LDA, in our DFT code, with steps from PET-MAD (94 atoms): 4,198 s on 8 vCPUs (AMD EPYC 9755).", "tighter LDA relaxations of the phases in our DFT code (94 atoms): 157 s on 8 vCPUs (AMD EPYC 9755).", "LDA single points in our DFT code, with a search for lower electronic states (94 atoms): 212 s on 8 vCPUs (Intel Xeon 6975P-C).", "HSE06 single points in our DFT code, with a search for lower electronic states (94 atoms): 171 s on one H100."]}